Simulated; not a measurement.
{"formula": "CaZn2Si2", "space_group": "I4/mmm", "property": "vacancy", "of": {"defect": "Zn vacancy", "charge": 0}, "method": {"name": "r²SCAN supercell, relaxed in a fixed cell", "program": "dft", "known_error": "In 25 pure metals the vacancy's energy was 0.3 eV from the measured one on average and up to 1.1 eV off; no alloy or metallic compound was checked, and of magnetic compounds only two oxides, whose O vacancies were 0.3 and 0.9 eV too high."}, "notes": ["It is in a supercell of 50 atoms that repeats every 9.4 Å.", "Its cell was run without spin, so no moment was looked for.", "In the compound the chemical potential of Zn is at most its element's, and wherever it is lower, the vacancy costs less by as much."], "caution": "Some of these results are doubtful; see the notes after them.", "structure": {"cell": {"a": 4.204, "c": 10.121}, "sites": [["Ca", "2a", 0, 0, 0], ["Zn", "4d", 0, 0.5, 0.25], ["Si", "4e", 0, 0, 0.3844]], "relaxed_in": "r²SCAN", "starting_structure": "a calculated one from the Materials Project"}, "values": {"formation_energy_with_its_atom_put_in_its_element_eV": 0.36, "the_same_with_no_atom_moved_eV": 0.52, "element_as": "hcp Zn (space group P6_3/mmc)", "change_of_net_moment_muB": null}, "ground_state": {"method": "r²SCAN", "program": "dft", "energy_above_hull_meV_per_atom": 10, "magnetic_order": "none"}, "notes_on_the_results": {"notes": ["The energy with no atom moved is rough, since it adds the gain by relaxing as found on the relaxation's coarser k-points.", "Relaxing moves the nearest atoms: 4 Si by 0.03 Å inwards on average; 4 Zn by 0.06 Å inwards on average.", "The final run's finer k-points lowered the vacancy's energy by 0.09 eV, which is included. A learned potential (PET-OMat) gave DFT its first guess, and found no other low minimum by pushing the atoms around this vacancy."]}, "run_times": {"this_property": ["The learned potential PET-OMat, relaxations of a supercell with a vacancy (49 atoms, 1 defect position): 36 s on 16 vCPUs (AMD EPYC).", "r²SCAN relaxation in a fixed cell, 2 runs (18 k-points): 40 s (50 atoms, 6 steps) and 43 s (49 atoms, 5 steps) on 16 vCPUs (AMD EPYC).", "r²SCAN single point, 4 runs: from 22 s (5 atoms, 1,750 k-points) to 3.5 min (50 atoms, 175 k-points) on 16 vCPUs (AMD EPYC), summing to 7.1 min.", "r²SCAN single point (5 atoms, 180 k-points): 9 s on 4 vCPUs (AMD EPYC).", "Together these used 2.4 vCPU-hours.", "Its runs, timed or not, include those on the perfect crystal, but not any shared ones behind its element's energy."]}}